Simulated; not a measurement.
{"formula": "Sr3Y2Ge3O12", "space_group": "Ia-3d", "property": "refractive index and optical absorption", "method": {"name": "r²SCAN by independent particles, moved to HSE06's gap, without excitons, local fields, phonons or spin–orbit coupling", "program": "dft", "known_error": "In our tests on 54 crystals with direct gaps over 1.2 eV, it missed the refractive index measured below the gap by 3% on average, while Abbe numbers were about a quarter too high, and absorption near the edge was often only half the measured."}, "notes": ["The remaining notes are on the crystal's structure and ground state.", "The gap in r²SCAN is typically 20 to 30% too narrow, by our tests."], "structure": {"cell": {"a": 13.113}, "sites": [["Sr", "24c", 0.125, 0, 0.25], ["Y", "16a", 0, 0, 0], ["Ge", "24d", 0.375, 0, 0.25], ["O", "96h", 0.0395, 0.0518, 0.659]], "relaxed_in": "r²SCAN", "starting_structure": "a calculated one from the Materials Project"}, "values": {"refractive_index_at_long_wavelengths": 1.78, "electronic_permittivity": 3.18, "refractive_index_at_589_nm": 1.81, "abbe_number": 51, "onset_of_direct_absorption_at_1_per_μm_eV": 5.26, "onset_above_band_gap_eV": 0.21, "onset_of_direct_absorption_at_10_per_μm_eV": 7.2, "direct_absorption_at_589_nm_per_μm": 0, "efficiency_of_an_ideal_solar_cell_0.5_μm_thick_by_direct_absorption_percent": 0.0}, "ground_state": {"method": "r²SCAN", "program": "dft", "energy_above_hull_meV_per_atom": 0, "magnetic_order": "none"}, "notes_on_the_results": {"notes": ["Every transition is moved up by 1.16 eV, which makes the least direct gap 5.05 eV, as in HSE06. That is also its band gap.", "The transition across r²SCAN's least direct gap, at Γ, is weak: its Kane energy 2|p|²/m is 0.25 eV, as a mean over polarisations. That is summed over the 3 transitions within about 0.03 eV of the lowest. The first transition at that point whose mean Kane energy is 1 eV or more lies 0.18 eV higher.", "Up to 12 eV, the mean ε₂, smoothed by 0.1 eV, has peaks of 4.6 at 8.8 eV and 3.9 at 11.4 eV.", "The onsets share the error of HSE06's gap. In our tests on crystals other than halides to which it gave 4 to 6 eV, HSE06 missed 14 measured band gaps by 0.4 eV on average, nearly always too narrow, and 28 edges of absorption by as much, either way."]}, "run_times": {"this_property": ["HSE06 single point (80 atoms, 2×2×2 k-mesh): 37 s on 32 vCPUs (AMD EPYC).", "r²SCAN single point with independent-particle optics (80 atoms, 3×3×3 k-mesh, 671 bands, k·p interpolation between the k-points): 98 s on 16 vCPUs (AMD EPYC).", "r²SCAN single point with independent-particle optics (80 atoms, 3×3×3 k-mesh, 1 k-point for the optics, 237 empty bands): 59 s on 16 vCPUs (AMD EPYC).", "Together these used 62 vCPU-minutes."]}}